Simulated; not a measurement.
{"formula": "MnSiF6", "space_group": "P2_1/c", "property": "Bader charges", "method": {"name": "r²SCAN+U (U = 1.7 eV on Mn), with Bader's analysis of the density", "program": "our DFT code", "known_error": "In our tests on over 100 crystals, our DFT code's and VASP's mean charges of an element differed by 0.01 e in the median, and by about 0.3 e at most, in perchlorates, where our DFT code's match a calculation with all the electrons."}, "notes": ["A Bader charge is not an oxidation state: in a salt it's usually smaller, and in an alloy it also counts how the atoms share the space.", "Our own script averages the atoms' charges, and gives any maximum of the density on a bond between two like atoms of a non-metal or metalloid to those atoms.", "The remaining notes are on the crystal's structure and ground state.", "In our tests on five chlorides and bromides, the gap in r²SCAN with a U was up to 1.5 eV too narrow. We have tested no fluoride, whose gap may be several eV too narrow.", "r²SCAN+U can choose the wrong magnetic order, or give one to a crystal that really has none."], "caution": "The crystal's structure or ground state is in some doubt; see the notes after the results.", "structure": {"cell": {"a": 5.069, "b": 5.28, "c": 8.896, "beta": 124.5}, "sites": [["Mn", "2a", 0, 0, 0], ["Si", "2d", 0.5, 0, 0.5], ["F", "4e", 0.1777, 0.172, 0.4492], ["F", "4e", 0.2851, 0.7306, 0.4506], ["F", "4e", 0.3819, 0.0206, 0.2802]], "relaxed_in": "r²SCAN+U (U = 1.7 eV on Mn)", "starting_structure": "a calculated one from the Alexandria database"}, "values": {"mean_charges_e": {"Mn": 1.72, "Si": 3.42, "F": -0.86}, "mean_basin_volumes_Å3": {"Mn": 10.1, "Si": 2.3, "F": 14.1}}, "ground_state": {"method": "r²SCAN+U", "program": "our DFT code", "energy_above_hull_meV_per_atom": 0, "magnetic_order": "antiferromagnetic", "kind_of_order_is_decided_in_this_method": false}, "notes_on_the_results": {"notes": ["The remaining notes are on the crystal's structure and ground state.", "The magnetic order is undecided, since the lowest states are too close to rank with confidence.", "The gap depends on the order: in r²SCAN+U and on the same k-points, another state, with a net moment of 5.0 μB per formula unit, has a gap that is 0.33 eV narrower."]}, "run_times": {"this_property": ["Our DFT code, r²SCAN+U single point with Bader charges (16 atoms, 200 k-points, spin-polarised): 38 s on 16 vCPUs (AMD EPYC)."]}}